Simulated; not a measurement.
{"formula": "Na2SrMg(PO4)2", "space_group": "C2/c", "property": "surface energy and band edges", "of": {"face": "(1 1 0)", "termination": "O (out of NaPO2), with O at 0.33 Å, NaPO at 1.49 Å, NaPO (out of NaPO2) at 1.72 Å and O at 2.02 Å beneath it as cut"}, "method": {"name": "r²SCAN on a slab, with HSE06 for the band edges that are marked so", "program": "dft", "known_error": "In our tests on ten faces, ionisation energies were on average 0.4 eV off in HSE06 and 0.8 in r²SCAN, and up to 1.1 and 1.7 too low (MgO), and seven faces' affinities 0.3 and 0.4 eV off on average, and up to 0.9 and 1.2; the surface energy is untested."}, "notes": ["The band edges are the crystal's own, and leave out the face's states in the gap.", "The cut isn't flat, but goes round some atoms.", "The cut breaks 22.6 Na–O (2.43 to 2.87 Å), 8.5 Sr–O (2.57 to 2.76 Å) and 5.7 Mg–O (2.07 Å) bonds per nm², for the two new faces together.", "The slab is bare and stoichiometric. A learned potential (PET-OMat) chose its cut and starting positions, from which r²SCAN relaxed it, with its middle held. A reconstruction may have been missed.", "The remaining notes are on the crystal's structure and ground state.", "The gap in r²SCAN is typically 20 to 30% too narrow, by our tests."], "caution": "Some of these results are doubtful; see the notes after them.", "values": {"surface_energy_J_per_m2": 1.07, "ionisation_energy_eV": 7.21, "electron_affinity_eV": 1.14, "ionisation_energy_hse06_eV": 8.04, "electron_affinity_hse06_eV": 0.92, "gap_at_face_eV": 4.05, "filled_surface_states_above_valence_top_eV": 1.08, "empty_surface_states_below_conduction_bottom_eV": 0.94, "tensile_surface_stress_averaged_over_directions_N_per_m": 0.6, "outer_atoms_move_out_from_slab_middle_A": {"O": -0.36}}, "structure": {"cell": {"a": 9.068, "b": 5.297, "c": 13.475, "beta": 89.94}, "sites": [["Na", "8f", 0.1674, 0.4767, 0.4111], ["Sr", "4e", 0, 0.9408, 0.25], ["Mg", "4a", 0, 0, 0], ["P", "8f", 0.1672, 0.4798, 0.1328], ["O", "8f", 0.0711, 0.2464, 0.1093], ["O", "8f", 0.1012, 0.2878, 0.5788], ["O", "8f", 0.1726, 0.4674, 0.7437], ["O", "8f", 0.1764, 0.065, 0.909]], "relaxed_in": "r²SCAN", "starting_structure": "a calculated one from the Open Quantum Materials Database", "slab": {"atoms": 140, "thickness_A": 22.9, "surface_cell": {"a": 5.25, "b": 13.48, "gamma": 89.9}}}, "ground_state": {"method": "r²SCAN", "program": "dft", "energy_above_hull_meV_per_atom": 0, "magnetic_order": "none"}, "notes_on_the_results": {"notes": ["Relaxing moves Na atoms by up to 1.3 Å, so the values are of a face that has rearranged, and may no longer end as it was cut.", "The gap at the face isn't converged with thickness: a thinner slab's is at most 3.71 eV.", "The gap is wider than any in our tests, so the band edges may be off by more than in those.", "The surface stress isn't converged with thickness: a thinner slab gives 1.1 N/m."]}, "run_times": {"this_property": ["The learned potential PET-OMat, first guess at the structure, which DFT may not use (28 atoms): 15 s on 4 vCPUs (AMD EPYC).", "The learned potential PET-OMat, screening and relaxations of candidate slabs, 3 runs (at most 128 atoms): from 3.1 min (1 face) to 23 min (16 faces) on 16 vCPUs (AMD EPYC), summing to 30 min.", "r²SCAN relaxation in a fixed cell, 6 runs (cell with vacuum): from 25 s (56 atoms, 8 k-points, 5 steps) to 2.2 min (140 atoms, 8 k-points, 8 steps) on 16 vCPUs, summing to 7.4 min.", "r²SCAN single point, 10 runs: from 11 s (56 atoms, 24 k-points) to 74 s (168 atoms, 4 k-points, cell with vacuum) on 16 vCPUs (AMD EPYC), summing to 7.0 min.", "r²SCAN single point, 2 runs (28 atoms): 24 s (48 k-points) and 29 s (36 k-points) on 4 vCPUs (AMD EPYC).", "r²SCAN single point with band energies, 3 runs (cell with vacuum): from 1.7 min (140 atoms, 8 k-points, bands at 22 k-points) to 2.6 min (168 atoms, 4 k-points, bands at 13 k-points) on 16 vCPUs (AMD EPYC), summing to 6.3 min.", "r²SCAN single point with band energies, 2 runs (28 atoms, bands at 1 k-point): 12 s (30 k-points) and 13 s (24 k-points) on 4 vCPUs (AMD EPYC).", "HSE06 single point with band energies (28 atoms, 24 k-points, bands at 2 k-points): 21 s on 16 vCPUs (AMD EPYC).", "HSE06 single point, 3 runs (cell with vacuum): from 49 s (56 atoms, 6 k-points) to 3.3 min (112 atoms, 3 k-points) on 16 vCPUs (AMD EPYC), summing to 5.4 min.", "Together these used 15 vCPU-hours.", "These runs were for 3 cuts of its faces together."]}}